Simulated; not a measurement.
{"formula": "SrHfS3", "space_group": "P2_1/m", "property": "spin–orbit splittings at the band edges", "method": {"name": "r²SCAN with spin–orbit coupling", "program": "dft", "known_error": "In our tests on 11 semiconductors with no atom heavier than tellurium, r²SCAN's split-off energies were typically 5% under the measured ones (in Carrier and Wei, arXiv:cond-mat/0403409), while its gaps are usually too narrow, and its spin splittings have had only one test against measurement (Sakano et al., arXiv:1205.3005)."}, "notes": ["The bands, and so the gap, were made self-consistent with spin–orbit coupling, with no atom moved.", "The crystal has an inversion, which with time reversal keeps every level twofold, so no band's spins are split.", "Coordinates of k are in the reciprocal axes of the conventional cell.", "The remaining notes are on the crystal's structure and ground state.", "The gap in r²SCAN is typically 20 to 30% too narrow, by our tests."], "caution": "The crystal's structure or ground state is in some doubt; see the notes after the results.", "values": {"r²SCAN_gap_without_the_coupling_eV": 1.33, "r²SCAN_gap_with_the_coupling_eV": 1.32, "valence_top_at": "near k = (0.37, 0, 0.21)", "conduction_bottom_at": "zone-boundary point k = (0, 0, 0.5)", "valence_spin_splitting_meV": 0, "valence_spin_splitting_coefficient_α_eV_Å": 0, "conduction_spin_splitting_meV": 0, "conduction_spin_splitting_coefficient_α_eV_Å": 0}, "structure": {"cell": {"a": 7.762, "b": 3.812, "c": 8.19, "beta": 98.39}, "sites": [["Sr", "2e", 0.1483, 0.25, 0.2807], ["Hf", "2e", 0.6655, 0.25, 0.1682], ["S", "2e", 0.1346, 0.25, 0.896], ["S", "2e", 0.5661, 0.25, 0.8343], ["S", "2e", 0.7822, 0.25, 0.4492]], "relaxed_in": "r²SCAN", "starting_structure": "a calculated one from the Alexandria database"}, "ground_state": {"method": "r²SCAN", "program": "dft", "energy_above_hull_meV_per_atom": 65, "magnetic_order": "none"}, "notes_on_the_results": {"notes": ["Without the coupling, neither edge is a threefold level that lies clear of the other bands, so no split-off energy is given.", "The remaining notes are on the crystal's structure and ground state.", "The crystal lies 65 meV per atom above another structure of this formula, one from OQMD in space group Pnma."]}, "run_times": {"this_property": ["r²SCAN+SOC single point with band energies (10 atoms, 36 k-points, with a search for the band edges over many further k-points): 10 s on 16 vCPUs (Intel Xeon)."]}}